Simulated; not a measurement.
{"formula": "LiTl4Np3Te8", "space_group": "R-3m", "property": "magnetic ground state among collinear orders", "method": {"name": "r²SCAN+rVV10", "program": "dft", "known_error": "On compounds of Ce, Yb and the actinides in our tests, it told rightly whether a magnet has a net moment or is an antiferromagnet in 29 of 41, and gave moments to 30 of 43 that have no magnetic order."}, "notes": ["The moments are spins alone, and a site's is that within a sphere whose radius is about 0.4 of its atom's shortest bond.", "A label such as Te1 counts that element's sites, in the structure's order.", "The values with spin–orbit coupling rest on a further run, with no atom moved and the spins started along c. All the others leave it out. A small change in an actinide's spin doesn't show that the coupling matters little.", "The polarisation is averaged over about 0.1 eV.", "A partly filled 5f shell has several states in r²SCAN, and a calculation can end in one that is up to 0.1 eV per atom above the lowest, with another gap and another ranking of the magnetic orders. In our tests, r²SCAN's volumes for metals with moments on uranium, plutonium or americium ran from 6% too small to 15% too large.", "The moments on neptunium are the spins alone, without the orbital moment, which opposes the spin and is usually as large or larger. The real moments on neptunium, and their order, may be quite different, and in many such metals they vanish.", "r²SCAN+rVV10 can give a metal moments that are too large, or that the real one lacks, and can choose the wrong order."], "caution": "Some of these results are doubtful; see the notes after them.", "structure": {"cell": {"a": 8.852, "c": 24.1}, "sites": [["Li", "3a", 0, 0, 0], ["Tl", "3b", 0, 0, 0.5], ["Tl", "9d", 0.5, 0, 0.5], ["Np", "9e", 0.5, 0, 0], ["Te", "6c", 0, 0, 0.2595], ["Te", "18h", 0.1662, 0.8338, 0.5946]], "relaxed_in": "r²SCAN+rVV10", "starting_structure": "a calculated one from the Alexandria database"}, "values": {"magnetic_order": "ferromagnetic", "kind_of_order_is_decided_in_this_method": true, "net_moment_μB_per_formula_unit": 10.25, "magnetisation_T": 0.22, "site_moments_μB": {"Np": 3.59, "Te1": -0.1, "Te2": -0.12}, "spin_polarisation_at_fermi_level_percent": 81, "with_spin_orbit": {"sizes_of_spin_moments_μB": {"Np": 3.41}, "net_spin_moment_μB_per_formula_unit": 9.81}, "without_it_on_the_same_k_points": {"sizes_of_spin_moments_μB": {"Np": 3.59}, "net_spin_moment_μB_per_formula_unit": 10.31}, "list_of_orders": [{"order": "parallel spins", "energy_meV_per_magnetic_atom": 0}, {"order": "spins opposed in 2/3 of the Np–Np pairs at 4.42 Å and half at 8.44 Å", "energy_meV_per_magnetic_atom": 21}, {"order": "spins opposed in 2/3 of the Np–Np pairs at 4.42 Å and 1/3 at 8.44 Å", "energy_meV_per_magnetic_atom": 22}, {"order": "spins opposed in 2/3 of the Np–Np pairs at 4.42 Å and 2/3 at 8.44 Å", "energy_meV_per_magnetic_atom": 25}]}, "ground_state": {"method": "r²SCAN+rVV10", "program": "dft", "energy_above_hull_meV_per_atom": 48}, "notes_on_the_results": {"notes": ["By their coarse meshes of k-points, the list's energies can be several meV off.", "This is the lowest state found from six collinear starts. The list's distances and energies, per Np, are from rougher runs with fewer k-points, on the structure relaxed from parallel spins. With the two compared states relaxed and with the full k-points, the best other state (spins opposed in 2/3 of the pairs at 4.42 Å and 1/3 at 8.44 Å) lies 9.1 meV per Np higher. The list leaves out further states, from +28 up.", "The ground state's Fermi level lies about 0.8 eV below a gap of about 0.5 eV, with 2 holes between them for every 16 atoms. DFT can miss strong correlation in the 5f bands of neptunium, so the real states at the Fermi level may be quite different."]}}